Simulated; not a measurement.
{"formula": "WO3", "space_group": "P2_1/c", "property": "an insulator's gap by GW with its levels iterated, and r²SCAN's screening held", "method": {"name": "evGW₀, starting from the crystal as relaxed in r²SCAN", "program": "VASP 6.6.1; our DFT code", "as_run": ["evGW₀, by VASP on top of our DFT code's G₀W₀, on the structure that r²SCAN relaxed in our DFT code, without spin–orbit coupling or phonons. The levels in G are iterated, while the orbitals and the screening stay r²SCAN's."], "by_quantity": ["band gap, least direct gap: evGW₀"], "in_general": "The quasiparticle levels are put back into the Green's function until they reproduce themselves, while the orbitals and the screening stay r²SCAN's. That suits s and p semiconductors, and fails where r²SCAN's bands are poor. Spin–orbit coupling and phonons are left out. On nine simple solids it missed measured gaps, with phonons' effect removed, by 0.1 eV on average and 0.4 at worst. Our DFT code calculates the first step and VASP the further cycles. Our own scripts extrapolate the first step in plane waves and k-points, add the cycles' change, and interpolate onto denser bands."}, "notes": ["evGW₀, by VASP on top of our DFT code's G₀W₀, on the structure that r²SCAN relaxed in our DFT code, without spin–orbit coupling or phonons. The levels in G are iterated, while the orbitals and the screening stay r²SCAN's.", "Spin–orbit coupling on W can narrow the gap by tenths of an eV or more where its p or d states form a band edge, above all a degenerate one."], "caution": "Some of these results are doubtful; see the notes after them.", "structure": {"cell": {"a": 7.341, "b": 7.554, "c": 10.603, "beta": 133.12}, "sites": [["W", "4e", 0.0331, 0.0301, 0.2807], ["W", "4e", 0.4688, 0.5255, 0.7168], ["O", "4e", 0.0229, 0.2406, 0.7352], ["O", "4e", 0.2134, 0.0107, 0.9951], ["O", "4e", 0.2237, 0.0356, 0.5055], ["O", "4e", 0.2787, 0.5339, 0.2787], ["O", "4e", 0.2801, 0.5336, 0.7807], ["O", "4e", 0.5025, 0.7405, 0.2205]], "relaxed_in": "r²SCAN", "starting_structure": "a measured one from the Crystallography Open Database"}, "values": {"band_gap_by_evGW₀_in_eV": 3.31, "least_direct_gap_by_evGW₀_in_eV": 3.31}, "notes_on_the_results": {"notes": ["Band gap by evGW₀: 3.31 eV, direct, at Γ. Other k-points, in another valley or along a flat band, lie so near an edge in energy that whether the gap is direct is too close to tell.", "Between the two edge states r²SCAN gives a gap of 2.04 eV, one step of GW from it gives 3.13 and evGW₀ gives 3.31.", "One step keeps only the share Z of the correction, 0.73 at the top and 0.79 at the bottom, and iterating the levels restores part of the rest.", "Convergence: the first step is our DFT code's, extrapolated in its k-mesh and basis, with a remainder that is fitted to higher cutoffs in small cells. What the cycles add to it is VASP's, on 4 k-points with the screening cut off at 100 eV. The numerical error is about ±0.09 eV, its largest part from the first step's extrapolations."], "on_the_method": {"caveats": ["The numerical error is about ±0.09 eV, its largest part from the first step's extrapolations."], "uncertainty_of_the_calculation": {"band gap": "0.09 eV"}}}, "run_times": {"this_calculation": ["Our DFT code, G₀W₀@r²SCAN quasiparticle energies with their ground state, 2 runs (32 atoms): 6.5 min (2 k-points, 2,249 bands, 165 eV screening cutoff) and 13 min (2×2×2 k-mesh, 1,102 bands, 100 eV screening cutoff) on 16 vCPUs (AMD EPYC).", "Our DFT code, G₀W₀@r²SCAN quasiparticle energies with their ground state, 2 runs (32 atoms): 19 min (16 k-points, 1,102 bands, 100 eV screening cutoff) and 26 min (2 k-points, 4,269 bands, 260 eV screening cutoff) on 60 vCPUs (AMD EPYC).", "Our DFT code, G₀W₀@r²SCAN quasiparticle energies with their ground state, 2 runs (32 atoms, 2 k-points): 3.5 min (1,102 bands, 100 eV screening cutoff) and 19 min (1,232 bands, 105 eV screening cutoff) on 4 vCPUs (AMD EPYC)."]}}